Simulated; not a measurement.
{"formula": "SrMg2IrGa", "space_group": "P4/mmm", "property": "magnetic ground state among collinear orders", "method": {"name": "r²SCAN", "program": "dft", "known_error": "On metals with no moment on V to Ni or in an f shell in our tests, it told rightly whether a magnet has a net moment or is an antiferromagnet in 4 of 7, gave moments to 7 of 18 that have no magnetic order, and made weak magnets' moments several times too large. Its competing phases and elements may have used any of our builds. Put on one zero, their energies agreed within 0.13 meV per atom in nine of ten, but about one magnetic run in fifty ended in another state."}, "notes": ["The moments are spins alone, and a site's is that within a sphere whose radius is about 0.4 of its atom's shortest bond.", "The values with spin–orbit coupling rest on a further run, with no atom moved and the spins started along c. All the others leave it out.", "The polarisation is averaged over about 0.1 eV."], "caution": "Some of these results are doubtful; see the notes after them.", "values": {"magnetic_order": "ferromagnetic", "kind_of_order_is_decided_in_this_method": false, "net_moment_μB_per_formula_unit": 0.27, "magnetisation_T": 0.026, "site_moments_μB": {"Sr": 0.06, "Ir": 0.04}, "spin_polarisation_at_fermi_level_percent": 56, "with_spin_orbit": {"net_spin_moment_μB_per_formula_unit": 0.26}, "without_it_on_the_same_k_points": {"net_spin_moment_μB_per_formula_unit": 0.28}, "list_of_orders": [{"order": "parallel spins", "energy_meV_per_magnetic_atom": 0}, {"order": "no moments", "energy_meV_per_magnetic_atom": 14.6}]}, "structure": {"cell": {"a": 5.018, "c": 4.819}, "sites": [["Sr", "1a", 0, 0, 0], ["Mg", "2e", 0, 0.5, 0.5], ["Ir", "1d", 0.5, 0.5, 0.5], ["Ga", "1c", 0.5, 0.5, 0]], "relaxed_in": "r²SCAN", "starting_structure": "a calculated one from the Alexandria database"}, "ground_state": {"method": "r²SCAN", "program": "dft", "energy_above_hull_meV_per_atom": 35}, "notes_on_the_results": {"notes": ["By their coarse meshes of k-points, the list's energies can be several meV off.", "The magnetic order is undecided, since no order with opposed spins was tried. The values are for parallel spins. DFT often gives a metal weak moments that the real one lacks, so this one's may not be real.", "This is the lowest state found from two collinear starts. The list's distances and energies, per Ir, are from rougher runs with fewer k-points, on the structure relaxed from parallel spins. With the full k-points, and relaxed only where that promised a gain, the best other state lies 18.8 meV per Ir higher. Most of the moment lies outside the spheres of the atoms that count as magnetic, so these energies aren't couplings between those atoms' spins."]}}